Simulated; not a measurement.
{"formula": "GdOCl", "space_group": "P4/nmm", "property": "dielectric response", "method": {"name": "r²SCAN finite displacements for the vibrations and the Born charges, by forces and Berry phases, and HSE06 perturbation theory for the electronic permittivity, at 0 K, in its magnetic order", "program": "dft", "known_error": "In our tests of this method on magnetic insulators in which HSE06 gave a value, most of them with a U, the electronic permittivity was typically 5% from the measured one (12 crystals, whose mean errors reached 10%), and the static one typically 7% (15, many measured at room temperature, whose mean errors reached 21%)."}, "notes": ["Perturbation theory here doesn't take r²SCAN with spin, so the electronic permittivity is HSE06's, on the same structure.", "The indices and the reflectance, at normal incidence, hold well below the gap and above the vibrations, and the polarisability is by Clausius and Mossotti's relation. A single permittivity is a mean over directions, and the single index and the reflectance follow from the mean electronic permittivity. The principal indices are listed lowest first, and the birefringence is their spread.", "Tensors have x along a and y in the plane of a and b, and a Born tensor is that of the atom at its site's listed position, with a row for each direction of the field.", "The listed frequencies are harmonic, at Γ and transverse, with each degenerate set given once. Stability away from Γ wasn't calculated.", "The remaining notes are on the crystal's structure and ground state.", "The gap in r²SCAN is typically 20 to 30% too narrow, by our tests.", "r²SCAN can choose the wrong magnetic order, or give one to a crystal that really has none."], "structure": {"origin_choice": 2, "cell": {"a": 3.935, "c": 6.759}, "sites": [["Gd", "2c", 0.25, 0.25, 0.1703], ["O", "2a", 0.75, 0.25, 0], ["Cl", "2c", 0.25, 0.25, 0.6303]], "relaxed_in": "r²SCAN", "starting_structure": "a calculated one from the Materials Project"}, "values": {"static_permittivity": 15.5, "electronic_permittivity": 3.97, "ionic_permittivity": 11.5, "refractive_index": 1.99, "principal_refractive_indices": [1.952, 2.012, 2.012], "birefringence": 0.06, "reflectance_below_the_gap": 0.11, "electronic_polarisability_Å3_per_formula_unit": 6.22, "static_permittivity_tensor": [[17.8, 0, 0], [0, 17.8, 0], [0, 0, 10.7]], "electronic_permittivity_tensor": [[4.05, 0, 0], [0, 4.05, 0], [0, 0, 3.81]], "born_charges_e": [{"site": "Gd", "mean": 4.0, "tensor": [[4.24, 0, 0], [0, 4.24, 0], [0, 0, 3.5]]}, {"site": "O", "mean": -2.61, "tensor": [[-2.88, 0, 0], [0, -2.88, 0], [0, 0, -2.09]]}, {"site": "Cl", "mean": -1.38, "tensor": [[-1.37, 0, 0], [0, -1.37, 0], [0, 0, -1.42]]}], "infrared_active_frequencies_cm-1": [103, 151, 343, 497], "permittivity_that_each_adds": [6.1, 1.98, 3.09, 0.33], "other_optical_frequencies_cm-1": [114, 175, 189, 226, 369, 497], "highest_polar_longitudinal_frequency_cm-1": 566}, "measured": ["Measured on GdClO (P4/nmm): static permittivity 15.3 (nanostructure, along c, gate-dielectric value)."], "ground_state": {"method": "r²SCAN", "program": "dft", "energy_above_hull_meV_per_atom": 0, "magnetic_order": "antiferromagnetic"}, "notes_on_the_results": {"notes": ["Of the 11.5 that the ions add to the mean permittivity, 6.10 comes from the vibration at 103 cm⁻¹ (kinetic energy 82% Cl and 18% Gd), 3.09 from that at 343 cm⁻¹ (92% O) and 1.98 from that at 151 cm⁻¹ (79% Cl and 20% Gd). The polar vibrations' mean frequency, weighted by what each adds and taken over inverse squares, is 129 cm⁻¹.", "The lowest optical vibration's kinetic energy is 82% Cl and 18% Gd, and the highest one's 92% O.", "The structure's symmetry forbids piezoelectricity.", "For comparison, the crystal was relaxed again and calculated wholly in PBEsol. Its volume there is 3.5% smaller. Its gap on the k-mesh is then 3.19 eV. That gives a mean electronic permittivity of 4.74 and a static one of 16.5, with the lowest vibration at 103 cm⁻¹. That relaxation, and any run in PBEsol with phonons or Berry phases, count in this record's times, but not in its values."]}, "run_times": {"this_property": ["r²SCAN finite-difference Γ-point phonons with their ground state (12 atoms, 50 k-points, spin-polarised): 44 s on 16 vCPUs (AMD EPYC).", "r²SCAN single point with Berry-phase polarisation, 8 runs (12 atoms, 72 k-points, spin-polarised): 12 to 37 s each on 4 vCPUs (AMD EPYC), summing to 3.2 min.", "r²SCAN single point with Berry-phase polarisation (12 atoms, 72 k-points, spin-polarised): 14 s on 16 vCPUs (AMD EPYC).", "HSE06 single point (12 atoms, 16 k-points, spin-polarised): 11 s on 16 vCPUs (AMD EPYC).", "HSE06 DFPT permittivity and Born charges with their ground state (12 atoms, 16 k-points, further k-points of its own for the field's response, spin-polarised): 2.5 min on 16 vCPUs (AMD EPYC).", "PBEsol single point, 2 runs (12 atoms, spin-polarised): 9 s (50 k-points) and 14 s (196 k-points) on 4 vCPUs (AMD EPYC).", "PBEsol relaxation (12 atoms, 50 k-points, spin-polarised, 7 steps): 17 s on 4 vCPUs (AMD EPYC).", "PBEsol single point with band energies, 2 runs (12 atoms, 196 k-points, spin-polarised): 14 s (bands at 10 k-points) and 24 s (bands at 40 k-points) on 4 vCPUs (AMD EPYC).", "PBEsol DFPT Γ-point phonons, permittivity and Born charges with their ground state (12 atoms, 50 k-points, further k-points of its own for the field's response, spin-polarised): 25 s on 16 vCPUs (AMD EPYC).", "Together these used 84 vCPU-minutes."]}}